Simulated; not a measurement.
{"formula": "CaAmV2O8", "space_group": "I-4m2", "property": "orbital make-up of the electronic states", "method": {"name": "r²SCAN, with Löwdin's projections of the states", "program": "our DFT code", "known_error": "In our tests on 61 crystals, our DFT code and VASP agreed within 0.05 eV on a centre and 1 point on a share nine times in ten, but another choice of orbitals often changes a share by 10 to 60% of itself, and typically moves a centre by 0.1 eV, or by 0.3 for an early metal's d and 0.7 for a metal's p."}, "notes": ["Our DFT code projects the states on free atoms' orbitals, made orthogonal by Löwdin's method, and our own script averages over energy, so counts and shares are approximate.", "A shell's centre is the mean energy of the middle 80% of its filled states, over all its element's atoms, and its marks are the means around their 10% and 90% points. Its count includes its share of the bonds, so a formally empty shell has one too.", "What a shell has below the lowest energy that is counted, as in the 2s bands of N, O and F, is left out, so its count can be short.", "Energies are from the valence-band top, and states are counted down to −12 eV. A shell may have gaps between its marks, so its centre is a mean and needn't be a level. Weight in a distant band can pull a mark far out, and the centre too.", "In reality the 5f states of Am are much changed by spin–orbit coupling and by correlation, which are left out, so their figures are only a rough guide.", "The shares of the highest filled and the lowest empty state are means over any states that are degenerate with them. Those within 0.3 eV can differ, since a flatter band nearby can outweigh that state.", "The rest of the states lies in shells that aren't named, such as most elements' outer s, or in no orbital, as between the atoms. Most metals' empty p shells aren't projected on, so their neighbours' counts and shares take in part of that weight.", "The empty d shell of Ca is projected on for the shares, and not for the counts.", "The d shells of Ca and Am are wide enough to take in part of the neighbours' states, so their weight in the filled states can be too high.", "The remaining notes are on the crystal's structure and ground state.", "Nearly all the compounds of Am from which the hull is built are copies of like elements' compounds, so a missing competing phase is likelier than usual.", "A partly filled 5f shell has several states in r²SCAN, and a calculation can end in one that is up to 0.1 eV per atom above the lowest, with another gap and another ranking of the magnetic orders. In our tests against measurement, r²SCAN bound trivalent americium too weakly, by about 0.8 eV for each Am atom, and tetravalent by 0.4. So it can make americium divalent where it really isn't.", "r²SCAN puts the filled 5f levels of americium too high and the empty ones too low, so the real gap may be much wider than r²SCAN's, as it was by 1.5 to 2 eV in our tests of three dioxides.", "r²SCAN can choose the wrong magnetic order, or give one to a crystal that really has none."], "caution": "The crystal's structure or ground state is in some doubt; see the notes after the results.", "structure": {"cell": {"a": 7.177, "c": 6.299}, "sites": [["Ca", "2a", 0, 0, 0], ["Am", "2c", 0, 0.5, 0.25], ["V", "2b", 0, 0, 0.5], ["V", "2d", 0, 0.5, 0.75], ["O", "8i", 0.1871, 0, 0.6682], ["O", "8i", 0.3213, 0, 0.0716]], "relaxed_in": "r²SCAN", "starting_structure": "a guess, made by putting other elements into another crystal's structure, with its cell estimated from like compounds, by learned potentials and a fit to DFT's volumes"}, "values": {"filled_shells": {"Am 6d": {"electrons_per_atom": 1.3, "centre_eV": -3.32, "lower_mark_eV": -4.3, "upper_mark_eV": -1.6}, "Am 5f": {"electrons_per_atom": 5.7, "centre_eV": -1.36, "lower_mark_eV": -3.0, "upper_mark_eV": -0.2}, "V 3d": {"electrons_per_atom": 2.9, "centre_eV": -3.4, "lower_mark_eV": -4.3, "upper_mark_eV": -2.2}, "O 2p": {"electrons_per_atom": 4.8, "centre_eV": -2.37, "lower_mark_eV": -4.0, "upper_mark_eV": -0.8}}, "shares_within_0.3_eV_of_the_valence_band_top_percent": {"O 2p": 52, "Am 5f": 44, "V 3d": 1, "the rest": 2}, "shares_within_0.3_eV_of_the_conduction_band_bottom_percent": {"Am 5f": 77, "O 2p": 17, "V 3d": 2, "Am 6d": 1, "the rest": 3}, "shares_of_the_highest_filled_state_percent": {"O 2p": 56, "Am 5f": 42, "the rest": 2}, "shares_of_the_lowest_empty_state_percent": {"Am 5f": 79, "O 2p": 13, "V 3d": 5, "Am 6d": 1, "the rest": 3}, "other_spins_edge_below_the_valence_band_top_eV": 0.5, "other_spins_edge_above_the_conduction_band_bottom_eV": 1.95, "top_and_bottom_have_opposite_spins": false}, "ground_state": {"method": "r²SCAN", "program": "our DFT code", "energy_above_hull_meV_per_atom": 8, "magnetic_order": "ferromagnetic"}, "notes_on_the_results": {"notes": ["The remaining notes are on the crystal's structure and ground state.", "The ground state's moments on americium are the spins alone, without the orbital moments that spin–orbit coupling brings. The real moments on americium, and their order, may be quite different, or they may vanish."]}, "run_times": {"this_property": ["Our DFT code, r²SCAN single point with density of states, 2 runs (12 atoms, 6×6×6 k-mesh, 12×12×12 k-mesh for the density of states, spin-polarised): 55 to 90 s each on 16 vCPUs (Intel Xeon).", "Of these, the runs added for the analysis of the shells (methods run: r²SCAN) used 15 vCPU-minutes.", "Of these, the runs added for the analysis of the band edges (methods run: r²SCAN) used 24 vCPU-minutes.", "A calculation may also rest on runs that weren't added for it."]}}